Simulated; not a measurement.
{"step": "Ta(cyclo[CCHCHCHCH])* → Ta* + cyclo[CCHCHCHCH]*", "face": "Al₃Ta(110)", "about": "Part of a network of reactions for the thermal atomic layer deposition of Al3Ta on itself. The slab was cut from the crystal at rev-vdW-DF2's lattice (a = 3.846, c = 8.550 Å), and is 8.1 Å thick, with its lowest 57% of atoms held and Al outermost. In rev-vdW-DF2 it had the lowest surface energy of 23 endings of 9 low-index faces that aren't polar, each in its smallest cell, at chemical potentials midway between those of the film's equilibria with its two neighbouring solids. In rev-vdW-DF2's tests of this slab with Cl, CO and an adatom, a finer k-mesh than the energies' moved an energy of adsorption by up to 0.01 eV (0.7%), a wider cell (where the site was the same) by 0.01 eV (0.6%), and more held layers by 0.04 eV (2.3%), where the percentages are of those energies' mean size.", "method": "Plane-wave PAW DFT in our DFT code. rev-vdW-DF2 made the structures and vibrations, from starts that learned potentials proposed, and r²SCAN+rVV10, optB88-vdW and RPBE are single points on those structures. optB88-vdW is close kin to rev-vdW-DF2, so their agreement shows little, and RPBE has no dispersion, so it binds large fragments too weakly. A star marks what is adsorbed. Each fragment is alone in its cell on a clean face, where a film that grows is crowded and rough. Energies are electronic, with no zero-point energy unless they say so. The slab is Al66Ta18, with its lowest 48 atoms held, in a cell of 1.40 nm² by 25 Å, with a dipole correction. Its k-mesh is 2×2 shifted for structures and 3×3 for energies, which are extrapolated from a Gaussian smearing of 0.2 eV. Each energy had a search for lower electronic states. rev-vdW-DF2's also tested for a magnet, and the other methods have spin only where it found one. Wavenumbers are with the slab held still, so by the reduced mass the stretch of a bond to one of its atoms is too low, by up to about half where that atom is much the lighter. Reactants and products are each at their lowest found, and apart, from runs that aren't among those timed here. Atoms count as bonded within 1.22 times the sum of their covalent radii plus 0.1 Å, and hollows of different stacking aren't told apart.", "search": "The learned potential PET-MAD began 32 scans, and refined the lowest, which it also tried at 24 other places. Another learned potential climbed from 32 copies of the lowest tops. DFT tried 1 of the lowest paths, and a lower one may exist. Moves between sites and conformers are taken to be faster than the step. One calculator jumped between all these structures, which is the likely cause of any warning on its trajectory's energy.", "known_errors": ["Against 15 barriers of small molecules on Ru, Rh, Ir and NiAl, derived from measurements (three are those of functionals that match molecular beams, one of them RPBE), the mean absolute error was 0.41 eV (46% of the mean size) in rev-vdW-DF2, 0.50 (55%) in r²SCAN+rVV10, 0.35 (39%) in optB88-vdW and 0.16 (18%) in RPBE. On average rev-vdW-DF2 put the 7 from the gas 0.56 eV (77%) too low, the 5 splittings on the surface 0.29 eV (31%) too low and the 3 recombinations 0.28 eV (22%) too high. In rev-vdW-DF2, 29 differences between them of over 0.2 eV (0.87 on average) were 58% off, and 86% had the right sign. So rev-vdW-DF2 missed our pass mark (0.2 eV and 25%, with differences under 50% off and 85% right in sign). RPBE met it. Trends between faces are barely tested. No measured case had a halogen, a precursor or a large ligand, or was on Mo or a silicide.", "In all 26 whole reactions that were checked against tabulated enthalpies (of metal halides, carbonyls and RuO₄), all four methods put the way from the gaseous precursor to the film too far uphill, by a mean 1.6 to 1.9 eV a molecule (47% to 57% of the mean size). Their spread doesn't show this error, and how it's shared among the steps is unknown.", "A random 162 steps were searched again on PET-MAD alone, about three times as hard and from another seed. In rev-vdW-DF2 its top was over 0.1 eV lower (about 14% of a typical barrier) in 24, and that much higher in 11. Only 10 of the lower ones were converged saddles that lead to the products, and those were at most 0.5 eV lower.", "As a test of the program alone, VASP made r²SCAN+rVV10 single points on the same structures for 1099 steps of smaller fragments without spin. Its barriers differed from our DFT code's by a mean 0.004 eV (0.6% of their mean size), and by at most 0.03."], "outcome": "On the lowest proposed path DFT couldn't converge this step's saddle, so the barrier is only an estimate, which may be too high or too low. The top is no stationary point: DFT relaxed it with its reacting coordinates held where PET-MAD's path was highest, and with springs on any other bond within the adsorbate that was about to part. Its distances from the slab were held too, as a first relaxation slid away from that point or was otherwise unsound. ", "reaction_energy_eV": {"rev-vdW-DF2": 2.19, "r²SCAN+rVV10": 2.48, "optB88-vdW": 2.08, "RPBE": 2.1, "range": "0.40 eV, 18% of their mean size (0.40 eV without RPBE)", "signs": "agree"}, "in_rev-vdW-DF2": {"apart": {"Ta(cyclo[CCHCHCHCH])*": "Ta to 5 Al and 1 Ta; C to 1 Al", "Ta*": "Ta to 6 Al and 1 Ta", "cyclo[CCHCHCHCH]*": "C to 2 Al; C to 1 Al"}, "at_the_top": {"bonds_to_the_slab_Å": {"Ta1–Ta(s)": [2.51], "Ta1–Al(s)": [2.63, 2.72, 2.81, 2.88, 3.04], "C2–Al(s)": [1.99, 2.09], "C9–Al(s)": [2.47]}, "own_bonds_Å": {"C2–C3": 1.46, "C3–C5": 1.39, "C5–C7": 1.42, "C2–C9": 1.47, "C7–C9": 1.39}, "bader_charge_e": -1.98, "bader_charges_e": {"Ta1": -0.5, "C2": -1.16, "C3": -0.08, "C5": -0.05, "C7": -0.06, "C9": -0.19}, "work_function_eV": {"clean": 4.01, "with_it": 4.29}, "d_band_centre_of_the_bonded_atoms_when_clean_eV": 0.47, "largest_move_of_a_slab_atom_Å": 0.34, "wavenumbers_cm-1": "57i 59 68 92 114 151 154 212 270 575 607 693 714 817 826 834 874 994 1037 1042 1115 1120 1260 1331 1393 1453 3096 3106 3118 3128"}}, "run_times": ["a search for a fragment's poses with the learned potential PET-MAD (94 atoms): 771 s on 16 vCPUs (Intel Xeon).", "a search for a step's saddles with the learned potential PET-MAD (94 atoms): 1,717 s on 16 vCPUs (Intel Xeon).", "rev-vdW-DF2 search for a saddle and its ends in our DFT code, with the learned potential PET-MAD choosing the steps, 2 runs (94 atoms): 568 to 1,182 s each on 16 vCPUs (AMD EPYC).", "rev-vdW-DF2 relaxation of a slab in our DFT code (84 atoms): 35 s on 16 vCPUs (AMD EPYC).", "rev-vdW-DF2 single point on a slab in our DFT code, with a search for lower electronic states, 3 runs (84 to 94 atoms): 18 to 333 s each on 16 vCPUs (AMD EPYC).", "r²SCAN+rVV10 single point on a slab in our DFT code, with a search for lower electronic states, 2 runs (84 to 94 atoms): 126 to 275 s each on 16 vCPUs (AMD EPYC, Intel Xeon).", "optB88-vdW single point on a slab in our DFT code, with a search for lower electronic states, 2 runs (84 to 94 atoms): 29 to 79 s each on 16 vCPUs (AMD EPYC, Intel Xeon).", "RPBE single point on a slab in our DFT code, with a search for lower electronic states, 2 runs (84 to 94 atoms): 28 to 34 s each on 16 vCPUs (AMD EPYC).", "searches for saddles and their ends with a learned potential, and not DFT (94 atoms): 12 s on one shared H100.", "rev-vdW-DF2 relaxation of a held top in our DFT code, with the learned potential PET-MAD choosing the steps (94 atoms): 99 s on 16 vCPUs (AMD EPYC).", "rev-vdW-DF2 force constants of an adsorbate by finite differences in our DFT code, 2 runs (94 atoms): 445 to 571 s each on 16 vCPUs (AMD EPYC)."]}